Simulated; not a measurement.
{"material": "Hg₀.₁₂₅Zn₀.₈₇₅S₀.₁₈₇₅Se₀.₈₁₂₅/GaAs on GaAs(110)", "family": "junctions between semiconductors of different families", "design": {"substrate": "GaAs", "face": "110", "first": "Hg0.125Zn0.875S0.1875Se0.8125", "second": "GaAs"}, "junction": "Hg₀.₁₂₅Zn₀.₈₇₅S₀.₁₈₇₅Se₀.₈₁₂₅/GaAs on GaAs(110)", "substrate": "GaAs", "face": "110", "method": "VASP. Each layer is strained to the substrate's lattice and relaxed in r²SCAN+rVV10. Its band edges are HSE06's, plus the shift that spin–orbit coupling gives the valence edge in r²SCAN. A superlattice of the two, relaxed in r²SCAN, lines them up. An alloy's conduction edge is the centre of its lowest unfolded valley. Its valence edge comes from the centre of its cell's three top levels, split again by the standard three-band formula, with its parents' calculated splitting under this strain and the cell's own strength of spin–orbit coupling.", "check_against_measurements": {"summary": "Against 14 measured junctions between families, the barrier for holes missed by 0.38 eV on average and by up to 0.75. Ten have germanium or its tin alloy as one side, six of them from one laboratory, and all ten steps came out too large in size. Only two join a III–V to a II–VI, and both came out about 0.2 eV too small. The other two, with silicon and copper chloride, came out 0.6 eV too small, and silicon-rich layers were left out of these rules after that was seen. Ten were measured on (001), where the offset depends on the interface's make-up, and all were calculated on (110). Barriers for electrons missed by 0.34 on average, their changes were no better than predicting none, and the gaps weren't scored.", "properties": {"barrier for holes": {"bar": "missed, with values 0.38 eV off on average against a bar of 0.34, though its error in a change is 0.17 where predicting no change has 0.49", "least_change_taken_as_resolved": "0.65 eV"}}, "failed": {"barrier for electrons": "an error in a change of 0.34 eV, against a bar of 0.17 and 0.33 for predicting no change"}}, "limits": "The atoms are at rest and the interfaces abrupt. Each layer is taken as coherent and uniform, whether or not it could be grown so. This method's gaps are mostly too small, by up to about 0.3 eV in cubic III–V compounds, 0.5 in cubic II–VI ones and 0.9 in ZnO, so it can close a narrow gap that is really open. Real interfaces between families mix and dope each other, which is left out. Against the centre of the top levels in cells of 256 atoms, in r²SCAN without spin–orbit coupling, an alloy's valence edge was mostly within 0.04 eV, but up to 0.12 too low in alloys of very unlike anions, whose highest, partly localised level lay up to 0.18 above it. The small cell also mixes the valleys, so the conduction edge can lie 0.3 eV above the cell's lowest level, and is then uncertain by about 0.1.", "definition": "A barrier is the step in energy that a carrier meets in passing from the first layer into the second, as the mean of the superlattice's two interfaces. For electrons it is the second layer's conduction edge less the first's, and for holes the first layer's valence edge less the second's.", "barriers_eV": {"HSE06": {"electrons": 0.191, "holes": -0.865}, "HSE06 with spin–orbit coupling": {"electrons": 0.191, "holes": -0.875}}, "alignment_as_calculated": "of type II, with electrons in the first layer and holes in the second, whose edges lie 1.11 eV apart, though its smaller barrier is near enough to zero for the method's error to change the type", "first_layer": {"material": "Hg0.125Zn0.875S0.1875Se0.8125", "cell": "one special quasirandom structure of 32 atoms", "unstrained_a_by_Vegards_law_A": 5.66, "mean_strain_in_plane_percent": -0.16, "strain_along_growth_axis_percent": 0.06, "mean_tensile_stress_in_plane_GPa": -0.2, "mean_bond_lengths_A": {"Hg–S": 2.54, "Hg–Se": 2.62, "Zn–S": 2.353, "Zn–Se": 2.447}, "band_gap_eV": {"HSE06": 2.086, "HSE06 with spin–orbit coupling": 1.989}, "HSE06_valleys_above_conduction_edge_eV": {"Γ": [0.0], "L": [1.31, 1.35, 1.32, 1.34], "X": [1.72, 1.75, 1.68], "Δ": [1.81, 1.85, 1.78]}, "splitting_of_top_two_valence_bands_from_its_parents_under_this_strain_eV": 0.011, "small_cells_own_highest_level_above_the_valence_edge_eV": 0.022, "structure_before_relaxing": {"cell_A": [[7.992, 0.0, 0.0], [0.0, 11.302, 0.0], [0.0, 0.0, 8.012]], "symbols": ["Hg", "Se", "Zn", "S", "Zn", "Se", "Zn", "Se", "Zn", "Se", "Zn", "S", "Zn", "Se", "Zn", "Se", "Zn", "Se", "Hg", "S", "Zn", "Se", "Zn", "Se", "Zn", "Se", "Zn", "Se", "Zn", "Se", "Zn", "Se"], "positions_A": [[0.0, 0.0, 1.002], [0.0, 1.413, 3.005], [1.998, 2.826, 3.005], [1.998, 4.238, 1.002], [0.0, 0.0, 5.008], [0.0, 1.413, 7.011], [1.998, 2.826, 7.011], [1.998, 4.238, 5.008], [0.0, 5.651, 1.002], [0.0, 7.064, 3.005], [1.998, 8.476, 3.005], [1.998, 9.889, 1.002], [0.0, 5.651, 5.008], [0.0, 7.064, 7.011], [1.998, 8.476, 7.011], [1.998, 9.889, 5.008], [3.996, 0.0, 1.002], [3.996, 1.413, 3.005], [5.994, 2.826, 3.005], [5.994, 4.238, 1.002], [3.996, 0.0, 5.008], [3.996, 1.413, 7.011], [5.994, 2.826, 7.011], [5.994, 4.238, 5.008], [3.996, 5.651, 1.002], [3.996, 7.064, 3.005], [5.994, 8.476, 3.005], [5.994, 9.889, 1.002], [3.996, 5.651, 5.008], [3.996, 7.064, 7.011], [5.994, 8.476, 7.011], [5.994, 9.889, 5.008]]}, "structure_after_relaxing": {"cell_A": [[7.992, 0.0, 0.0], [0.0, 11.302, 0.0], [0.0, 0.0, 8.009]], "symbols": ["Hg", "Se", "Zn", "S", "Zn", "Se", "Zn", "Se", "Zn", "Se", "Zn", "S", "Zn", "Se", "Zn", "Se", "Zn", "Se", "Hg", "S", "Zn", "Se", "Zn", "Se", "Zn", "Se", "Zn", "Se", "Zn", "Se", "Zn", "Se"], "positions_A": [[0.061, -0.082, 0.967], [0.126, 1.43, 3.102], [2.024, 2.928, 2.947], [2.001, 4.253, 1.001], [0.022, -0.014, 5.047], [0.003, 1.549, 6.923], [2.024, 2.913, 7.064], [2.011, 4.263, 5.005], [0.022, 5.585, 0.986], [0.016, 7.049, 2.97], [2.022, 8.476, 2.955], [2.124, 9.745, 0.994], [0.037, 5.707, 5.014], [0.027, 7.073, 7.039], [2.02, 8.477, 7.06], [2.0, 9.845, 5.021], [3.916, -0.073, 0.97], [3.857, 1.315, 2.974], [5.952, 2.889, 2.951], [5.994, 4.359, 0.877], [3.974, -0.002, 5.033], [3.987, 1.432, 7.038], [5.965, 2.899, 7.067], [5.99, 4.371, 5.121], [3.978, 5.578, 0.985], [3.987, 7.014, 2.98], [5.979, 8.427, 3.02], [5.871, 9.778, 0.998], [3.966, 5.696, 5.012], [3.974, 7.038, 7.026], [5.978, 8.423, 6.992], [5.993, 9.884, 5.01]]}}, "second_layer": {"material": "GaAs", "cell": "four atoms", "unstrained_a_by_Vegards_law_A": 5.651, "mean_strain_in_plane_percent": 0.0, "strain_along_growth_axis_percent": -0.0, "mean_tensile_stress_in_plane_GPa": -0.0, "mean_bond_lengths_A": {"Ga–As": 2.447}, "band_gap_eV": {"HSE06": 1.412, "HSE06 with spin–orbit coupling": 1.304}, "HSE06_valleys_above_conduction_edge_eV": {"Γ": [-0.0], "L": [0.35, 0.35, 0.35, 0.35], "Δ": [0.62, 0.62, 0.62], "X": [0.65, 0.65, 0.65]}, "r2SCAN_splitting_of_top_two_valence_bands_eV": 0.0, "structure_before_relaxing": {"cell_A": [[3.996, 0.0, 0.0], [0.0, 5.651, 0.0], [0.0, 0.0, 3.996]], "symbols": ["Ga", "As", "Ga", "As"], "positions_A": [[0.0, 0.0, 0.999], [0.0, 1.413, 2.997], [1.998, 2.826, 2.997], [1.998, 4.238, 0.999]]}, "structure_after_relaxing": {"cell_A": [[3.996, 0.0, 0.0], [0.0, 5.651, 0.0], [0.0, 0.0, 3.996]], "symbols": ["Ga", "As", "Ga", "As"], "positions_A": [[0.0, 0.0, 0.999], [0.0, 1.413, 2.997], [1.998, 2.826, 2.997], [1.998, 4.238, 0.999]]}}, "superlattice_before_relaxing": {"cell_A": [[7.992, 0.0, 0.0], [0.0, 11.302, 0.0], [0.0, 0.0, 32.002]], "symbols": ["Hg", "Se", "Zn", "S", "Zn", "Se", "Zn", "Se", "Zn", "Se", "Zn", "S", "Zn", "Se", "Zn", "Se", "Zn", "Se", "Hg", "S", "Zn", "Se", "Zn", "Se", "Zn", "Se", "Zn", "Se", "Zn", "Se", "Zn", "Se", "Hg", "Se", "Zn", "S", "Zn", "Se", "Zn", "Se", "Zn", "Se", "Zn", "S", "Zn", "Se", "Zn", "Se", "Zn", "Se", "Hg", "S", "Zn", "Se", "Zn", "Se", "Zn", "Se", "Zn", "Se", "Zn", "Se", "Zn", "Se", "Ga", "As", "Ga", "As", "Ga", "As", "Ga", "As", "Ga", "As", "Ga", "As", "Ga", "As", "Ga", "As", "Ga", "As", "Ga", "As", "Ga", "As", "Ga", "As", "Ga", "As", "Ga", "As", "Ga", "As", "Ga", "As", "Ga", "As", "Ga", "As", "Ga", "As", "Ga", "As", "Ga", "As", "Ga", "As", "Ga", "As", "Ga", "As", "Ga", "As", "Ga", "As", "Ga", "As", "Ga", "As", "Ga", "As", "Ga", "As", "Ga", "As", "Ga", "As"], "positions_A": [[0.061, 11.22, 0.967], [0.126, 1.43, 3.102], [2.024, 2.928, 2.947], [2.001, 4.253, 1.001], [0.022, 11.288, 5.047], [0.003, 1.549, 6.923], [2.024, 2.913, 7.064], [2.011, 4.263, 5.005], [0.022, 5.585, 0.986], [0.016, 7.049, 2.97], [2.022, 8.476, 2.955], [2.124, 9.745, 0.994], [0.037, 5.707, 5.014], [0.027, 7.073, 7.039], [2.02, 8.477, 7.06], [2.0, 9.845, 5.021], [3.916, 11.229, 0.97], [3.857, 1.315, 2.974], [5.952, 2.889, 2.951], [5.994, 4.359, 0.877], [3.974, 11.3, 5.033], [3.987, 1.432, 7.038], [5.965, 2.899, 7.067], [5.99, 4.371, 5.121], [3.978, 5.578, 0.985], [3.987, 7.014, 2.98], [5.979, 8.427, 3.02], [5.871, 9.778, 0.998], [3.966, 5.696, 5.012], [3.974, 7.038, 7.026], [5.978, 8.423, 6.992], [5.993, 9.884, 5.01], [0.061, 11.22, 8.976], [0.126, 1.43, 11.111], [2.024, 2.928, 10.956], [2.001, 4.253, 9.01], [0.022, 11.288, 13.056], [0.003, 1.549, 14.933], [2.024, 2.913, 15.074], [2.011, 4.263, 13.015], [0.022, 5.585, 8.996], [0.016, 7.049, 10.979], [2.022, 8.476, 10.964], [2.124, 9.745, 9.003], [0.037, 5.707, 13.023], [0.027, 7.073, 15.048], [2.02, 8.477, 15.07], [2.0, 9.845, 13.031], [3.916, 11.229, 8.98], [3.857, 1.315, 10.984], [5.952, 2.889, 10.961], [5.994, 4.359, 8.886], [3.974, 11.3, 13.042], [3.987, 1.432, 15.047], [5.965, 2.899, 15.076], [5.99, 4.371, 13.13], [3.978, 5.578, 8.994], [3.987, 7.014, 10.989], [5.979, 8.427, 11.029], [5.871, 9.778, 9.008], [3.966, 5.696, 13.022], [3.974, 7.038, 15.035], [5.978, 8.423, 15.001], [5.993, 9.884, 13.019], [0.0, 0.0, 17.018], [0.0, 1.413, 19.016], [1.998, 2.826, 19.016], [1.998, 4.238, 17.018], [0.0, 0.0, 21.014], [0.0, 1.413, 23.011], [1.998, 2.826, 23.011], [1.998, 4.238, 21.014], [0.0, 0.0, 25.009], [0.0, 1.413, 27.007], [1.998, 2.826, 27.007], [1.998, 4.238, 25.009], [0.0, 0.0, 29.005], [0.0, 1.413, 31.003], [1.998, 2.826, 31.003], [1.998, 4.238, 29.005], [0.0, 5.651, 17.018], [0.0, 7.064, 19.016], [1.998, 8.476, 19.016], [1.998, 9.889, 17.018], [0.0, 5.651, 21.014], [0.0, 7.064, 23.011], [1.998, 8.476, 23.011], [1.998, 9.889, 21.014], [0.0, 5.651, 25.009], [0.0, 7.064, 27.007], [1.998, 8.476, 27.007], [1.998, 9.889, 25.009], [0.0, 5.651, 29.005], [0.0, 7.064, 31.003], [1.998, 8.476, 31.003], [1.998, 9.889, 29.005], [3.996, 0.0, 17.018], [3.996, 1.413, 19.016], [5.994, 2.826, 19.016], [5.994, 4.238, 17.018], [3.996, 0.0, 21.014], [3.996, 1.413, 23.011], [5.994, 2.826, 23.011], [5.994, 4.238, 21.014], [3.996, 0.0, 25.009], [3.996, 1.413, 27.007], [5.994, 2.826, 27.007], [5.994, 4.238, 25.009], [3.996, 0.0, 29.005], [3.996, 1.413, 31.003], [5.994, 2.826, 31.003], [5.994, 4.238, 29.005], [3.996, 5.651, 17.018], [3.996, 7.064, 19.016], [5.994, 8.476, 19.016], [5.994, 9.889, 17.018], [3.996, 5.651, 21.014], [3.996, 7.064, 23.011], [5.994, 8.476, 23.011], [5.994, 9.889, 21.014], [3.996, 5.651, 25.009], [3.996, 7.064, 27.007], [5.994, 8.476, 27.007], [5.994, 9.889, 25.009], [3.996, 5.651, 29.005], [3.996, 7.064, 31.003], [5.994, 8.476, 31.003], [5.994, 9.889, 29.005]]}, "superlattice_after_relaxing": {"cell_A": [[7.992, 0.0, 0.0], [0.0, 11.302, 0.0], [0.0, 0.0, 32.002]], "symbols": ["Hg", "Se", "Zn", "S", "Zn", "Se", "Zn", "Se", "Zn", "Se", "Zn", "S", "Zn", "Se", "Zn", "Se", "Zn", "Se", "Hg", "S", "Zn", "Se", "Zn", "Se", "Zn", "Se", "Zn", "Se", "Zn", "Se", "Zn", "Se", "Hg", "Se", "Zn", "S", "Zn", "Se", "Zn", "Se", "Zn", "Se", "Zn", "S", "Zn", "Se", "Zn", "Se", "Zn", "Se", "Hg", "S", "Zn", "Se", "Zn", "Se", "Zn", "Se", "Zn", "Se", "Zn", "Se", "Zn", "Se", "Ga", "As", "Ga", "As", "Ga", "As", "Ga", "As", "Ga", "As", "Ga", "As", "Ga", "As", "Ga", "As", "Ga", "As", "Ga", "As", "Ga", "As", "Ga", "As", "Ga", "As", "Ga", "As", "Ga", "As", "Ga", "As", "Ga", "As", "Ga", "As", "Ga", "As", "Ga", "As", "Ga", "As", "Ga", "As", "Ga", "As", "Ga", "As", "Ga", "As", "Ga", "As", "Ga", "As", "Ga", "As", "Ga", "As", "Ga", "As", "Ga", "As", "Ga", "As"], "positions_A": [[0.07, 11.296, 0.786], [0.135, 1.307, 3.093], [2.016, 2.818, 2.946], [2.0, 4.186, 1.0], [0.023, 11.19, 5.05], [0.001, 1.448, 6.933], [2.022, 2.815, 7.052], [2.01, 4.168, 4.995], [0.025, 5.569, 0.927], [0.015, 6.95, 2.979], [2.019, 8.373, 2.947], [2.098, 9.684, 0.993], [0.033, 5.606, 5.017], [0.024, 6.979, 7.037], [2.018, 8.386, 7.052], [2.0, 9.748, 5.013], [3.908, 11.189, 0.938], [3.854, 1.217, 2.993], [5.967, 2.76, 2.928], [5.991, 4.292, 0.861], [3.971, 11.203, 5.05], [3.987, 1.339, 7.044], [5.966, 2.81, 7.053], [5.989, 4.267, 5.096], [3.971, 5.571, 0.908], [3.99, 6.922, 2.976], [5.985, 8.329, 3.023], [5.897, 9.743, 1.031], [3.967, 5.599, 5.008], [3.973, 6.945, 7.024], [5.978, 8.333, 6.985], [5.992, 9.792, 5.008], [0.047, 11.15, 9.017], [0.124, 1.364, 11.152], [2.024, 2.854, 10.939], [1.999, 4.161, 8.991], [0.024, 11.178, 13.063], [0.007, 1.365, 15.025], [2.007, 2.823, 15.057], [2.009, 4.175, 13.002], [0.019, 5.488, 8.987], [0.014, 6.943, 10.978], [2.023, 8.364, 10.936], [2.113, 9.657, 8.994], [0.034, 5.613, 13.033], [0.01, 7.051, 15.029], [2.0, 8.499, 15.088], [2.0, 9.747, 12.976], [3.91, 11.134, 8.986], [3.853, 1.24, 10.975], [5.944, 2.816, 10.96], [5.991, 4.266, 8.874], [3.974, 11.187, 13.007], [4.003, 1.362, 14.989], [6.001, 2.818, 15.108], [5.996, 4.277, 13.15], [3.975, 5.484, 8.991], [3.985, 6.9, 11.005], [5.975, 8.315, 11.007], [5.868, 9.685, 9.003], [3.971, 5.608, 13.071], [3.997, 7.061, 15.043], [6.003, 8.507, 15.064], [5.995, 9.797, 12.97], [0.001, 0.023, 17.101], [0.001, 1.514, 19.026], [2.0, 2.926, 19.018], [2.001, 4.278, 16.99], [0.001, 0.087, 21.014], [0.0, 1.509, 23.0], [2.0, 2.918, 23.024], [1.999, 4.327, 21.025], [0.0, 0.088, 24.98], [-0.002, 1.494, 26.97], [1.997, 2.904, 27.023], [1.999, 4.328, 25.028], [-0.002, 0.094, 28.967], [0.001, 1.612, 30.87], [2.045, 2.915, 30.985], [2.009, 4.346, 29.005], [0.003, 5.665, 17.086], [0.002, 7.158, 19.019], [2.0, 8.574, 19.022], [1.999, 9.948, 17.01], [0.001, 5.74, 21.019], [0.001, 7.152, 23.018], [1.998, 8.564, 23.028], [1.998, 9.975, 21.029], [0.001, 5.744, 25.018], [-0.001, 7.162, 27.013], [1.994, 8.582, 27.035], [1.996, 9.98, 25.024], [0.002, 5.751, 29.01], [0.014, 7.085, 31.042], [2.013, 8.469, 30.984], [2.001, 9.989, 29.055], [3.999, 0.022, 17.085], [3.998, 1.511, 19.021], [5.994, 2.926, 19.037], [5.995, 4.281, 17.022], [3.996, 0.086, 21.018], [3.996, 1.502, 23.017], [5.992, 2.917, 23.026], [5.993, 4.33, 21.035], [3.995, 0.088, 25.015], [3.997, 1.495, 27.015], [5.994, 2.909, 27.01], [5.992, 4.332, 25.022], [3.996, 0.113, 29.035], [3.989, 1.455, 31.08], [5.941, 2.914, 30.965], [5.983, 4.345, 28.988], [3.997, 5.665, 17.09], [3.996, 7.158, 19.02], [5.994, 8.572, 19.018], [5.997, 9.942, 17.003], [3.995, 5.74, 21.016], [3.995, 7.153, 23.01], [5.993, 8.563, 23.024], [5.995, 9.975, 21.025], [3.994, 5.745, 25.006], [3.996, 7.179, 26.986], [5.997, 8.585, 27.027], [5.995, 9.981, 25.017], [3.994, 5.759, 28.959], [3.982, 7.054, 31.001], [5.98, 8.432, 30.961], [5.99, 9.979, 29.05]]}, "run_times": ["r²SCAN+rVV10 relaxation of a strained layer in VASP, 2 runs (4 to 32 atoms): 31 to 8,570 s each on 16 vCPUs (AMD EPYC).", "r²SCAN and HSE06 levels of a strained layer in VASP, 2 runs (4 to 32 atoms): 118 to 1,419 s each on 16 vCPUs (AMD EPYC).", "r²SCAN levels of a strained layer, without and with spin–orbit coupling, in VASP, 2 runs (4 to 32 atoms): 30 to 855 s each on 16 vCPUs (AMD EPYC).", "r²SCAN relaxation of the superlattice in VASP (128 atoms): 4,667 s on 60 vCPUs (AMD EPYC)."]}